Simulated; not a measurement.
{"formula": "K6PtF12", "space_group": "R-3", "property": "plasma frequency and Fermi velocity", "method": {"name": "r²SCAN", "program": "The DFT code and BoltzTraP2 26.3.1", "known_error": "In our tests on 28 metals, its plasma frequencies missed the measured ones by 13% in the median and were mostly too high, most of all in the magnets Fe and FeSn, at 1.7 and 2.6 times the measured."}, "notes": ["BoltzTraP2 interpolated the bands from 342 irreducible k-points. The sums over the Fermi surface are at 300 K, without spin–orbit coupling. The plasma frequency is Drude's, unscreened. All electrons are taken to have one mean free path λ, which isn't calculated. Correlations that make electrons heavier are left out.", "These are the figures of the magnetic order that is given, and can change much with that order.", "The remaining notes are on the crystal's structure and ground state.", "Without a U, r²SCAN can turn an insulating oxide or halide with moments into a metal.", "r²SCAN can give a metal moments that are too large, or that the real one lacks, and can choose the wrong order."], "caution": "The crystal's structure or ground state is in some doubt; see the notes after the results.", "structure": {"cell": {"a": 10.953, "c": 10.395}, "sites": [["K", "18f", 0.0736, 0.2635, 0.6513], ["Pt", "3a", 0, 0, 0], ["F", "18f", 0.0452, 0.1663, 0.8973], ["F", "18f", 0.0722, 0.2535, 0.3979]], "relaxed_in": "r²SCAN", "starting_structure": "a calculated one from the Alexandria database"}, "values": {"plasma_frequency_eV": 0.26, "rms_fermi_velocity_1e5_m_per_s": 0.24, "resistivity_times_mean_free_path_1e-16_ohm_m2": 194, "lowest_plasma_frequency_eV": 0.23, "highest_plasma_frequency_eV": 0.27, "resistivity_times_mean_free_path_along_best_axis_1e-16_ohm_m2": 187, "resistivity_times_mean_free_path_along_worst_axis_1e-16_ohm_m2": 210, "spin_polarisation_of_current_percent": -100}, "ground_state": {"method": "r²SCAN", "program": "dft", "energy_above_hull_meV_per_atom": 64, "magnetic_order": "ferromagnetic", "kind_of_order_is_decided_in_this_method": false}, "notes_on_the_results": {"notes": ["The plasma frequency is 0.27 eV in the ab plane and 0.23 along c, with a root mean square of 0.26.", "The resistivity times λ is 187 × 10⁻¹⁶ Ω m² in the ab plane and 210 along c, with a harmonic mean of 194.", "The mean plasma frequency is 0.00 eV for the majority spin and 0.26 eV for the minority spin, which add in squares. In these sums the two spins have 0.00 and 0.81 states per eV and atom. With one relaxation time, the current's spin polarisation is 100%, in favour of the minority spin.", "The remaining notes are on the crystal's structure and ground state.", "The magnetic order is undecided, since the lowest states are too close to rank with confidence.", "The ground state's Fermi level lies less than 0.1 eV below a gap of about 3.1 eV, with 2 holes between them for every 19 atoms.", "Spin–orbit coupling takes the ground state's density of states at the Fermi level from 0.67 to 0.98 per eV per atom. So large a change may come from a sharp peak, and is then unreliable."]}, "run_times": {"this_property": ["r²SCAN single point with band energies, 5 runs (19 atoms, 324 k-points, spin-polarised): from 33 s (bands at 46 k-points) to 2.0 min (bands at 342 k-points) on 16 vCPUs, summing to 5.6 min.", "BoltzTraP2, band interpolation and Boltzmann transport, 3 runs (19 atoms, 9 bands): from 4 s (46 irreducible k-points) to 4 s (342 irreducible k-points) on 4 vCPUs (AMD EPYC), summing to 12 s.", "Together these used 91 vCPU-minutes."]}}